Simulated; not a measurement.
{"formula": "PtSiS", "space_group": "Pca2_1", "property": "dielectric response", "method": {"name": "r²SCAN perturbation theory, at 0 K", "program": "dft", "known_error": "In our tests against measurements, in r²SCAN, electronic permittivities over 5, in transition metals' compounds, were typically 16% too high (12 crystals), and static ones under 20 in those compounds were 13% off (10, mostly measured at room temperature)."}, "notes": ["In our tests on crystals that have gaps under 1.5 eV and no Pb or Bi, the electronic permittivity was up to 40% off.", "The indices and the reflectance, at normal incidence, hold well below the gap and above the vibrations, and the polarisability is by Clausius and Mossotti's relation. A single permittivity is a mean over directions, and the single index and the reflectance follow from the mean electronic permittivity. The principal indices are listed lowest first, and the birefringence is their spread.", "Tensors have x along a and y in the plane of a and b, and a Born tensor is that of the atom at its site's listed position, with a row for each direction of the field.", "The listed frequencies are harmonic, at Γ and transverse, with each degenerate set given once. Stability away from Γ wasn't calculated.", "The static permittivity is for a cell that keeps its shape, so it leaves out any part from a piezoelectric strain.", "The values leave out spin–orbit coupling.", "The remaining notes are on the crystal's structure and ground state.", "The gap in r²SCAN is typically 20 to 30% too narrow, by our tests."], "caution": "Some of these results are doubtful; see the notes after them.", "values": {"static_permittivity": 17.8, "electronic_permittivity": 13.6, "ionic_permittivity": 4.23, "refractive_index": 3.68, "principal_refractive_indices": [3.68, 3.682, 3.691], "birefringence": 0.011, "reflectance_below_the_gap": 0.328, "electronic_polarisability_Å3_per_formula_unit": 9.45, "static_permittivity_tensor": [[17.9, 0, 0], [0, 16.7, 0], [0, 0, 18.8]], "electronic_permittivity_tensor": [[13.5, 0, 0], [0, 13.6, 0], [0, 0, 13.6]], "born_charges_e": [{"site": "Pt", "mean": -1.97, "tensor": [[-1.93, -0.39, 0.34], [-0.3, -1.98, 0.33], [0.34, 0.32, -2.0]]}, {"site": "Si", "mean": 3.4, "tensor": [[3.37, 0.01, -0.35], [-0.32, 3.35, 0.29], [-0.14, 0.13, 3.47]]}, {"site": "S", "mean": -1.43, "tensor": [[-1.44, -0.36, 0.18], [-0.15, -1.38, -0.17], [0.4, -0.4, -1.48]]}], "infrared_active_frequencies_cm-1": [120, 122, 122, 156, 156, 159, 269, 276, 276, 282, 291, 295, 295, 314, 327, 356, 368, 373, 378, 421, 423, 426, 445, 452], "permittivity_that_each_adds": [0.17, 0.08, 0.14, 0.01, 0.01, 0.0, 0.29, 0.12, 0.14, 0.3, 0.24, 0.16, 0.01, 0.07, 0.12, 0.57, 0.01, 0.65, 0.15, 0.13, 0.09, 0.06, 0.08, 0.64], "other_optical_frequencies_cm-1": [119, 127, 130, 266, 302, 315, 375, 428, 447], "highest_polar_longitudinal_frequency_cm-1": 485}, "structure": {"cell": {"a": 5.799, "b": 5.886, "c": 5.746}, "sites": [["Pt", "4a", 0.0119, 0.2383, 0], ["Si", "4a", 0.1074, 0.1322, 0.3893], ["S", "4a", 0.1112, 0.6408, 0.1032]], "relaxed_in": "r²SCAN", "starting_structure": "a calculated one from the Alexandria database"}, "ground_state": {"method": "r²SCAN", "program": "dft", "energy_above_hull_meV_per_atom": 0, "magnetic_order": "none"}, "notes_on_the_results": {"notes": ["The k-mesh may be coarse for the vibrations. It wasn't refined further, since a small error in their forces would change the static permittivity by under 4%.", "Of the 4.23 that the ions add to the mean permittivity, 0.65 comes from the vibration at 373 cm⁻¹ (kinetic energy 91% Si), 0.64 from that at 452 cm⁻¹ (67% Si and 31% S) and 0.57 from that at 356 cm⁻¹ (91% Si). The lowest vibration that adds 0.1 or more is at 120 cm⁻¹ (89% Pt), and adds 0.17. The polar vibrations' mean frequency, weighted by what each adds and taken over inverse squares, is 264 cm⁻¹.", "The lowest optical vibration's kinetic energy is 90% Pt, and the highest one's 67% Si and 31% S."]}, "run_times": {"this_property": ["r²SCAN DFPT Γ-point phonons, permittivity and Born charges with their ground state (12 atoms, 96 k-points, further k-points of its own for the field's response): 49 s on 16 vCPUs (AMD EPYC)."]}}